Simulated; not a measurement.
{"formula": "Sr5Al2Si7", "space_group": "C2/m", "property": "electric field gradients and quadrupole couplings", "method": {"name": "r²SCAN", "program": "dft", "known_error": "In our tests on 74 crystals, 83 quadrupole couplings of various elements lay typically 10% from the measured ones, and within 25% four times in five, though small ones can be far off."}, "notes": ["The gradients are for atoms at rest. Vzz is the tensor's principal value of largest size. A coupling is the size of eQVzz/h, for the isotope's tabulated quadrupole moment Q (Stone, IAEA, INDC(NDS)-0833, 2021). A site's number counts its element's sites in the structure's order."], "caution": "Some of these results are doubtful; see the notes after them.", "values": {"sites": {"Sr1": {"Vzz_1e21_V_per_m2": -1.04, "asymmetry": 0.04, "isotope": "87Sr", "quadrupole_coupling_size_MHz": 7.65, "highest_NQR_line_MHz": 1.27}, "Sr2": {"Vzz_1e21_V_per_m2": 1.41, "asymmetry": 0.06, "isotope": "87Sr", "quadrupole_coupling_size_MHz": 10.4, "highest_NQR_line_MHz": 1.74}, "Sr3": {"Vzz_1e21_V_per_m2": 2.1, "asymmetry": 0.83, "isotope": "87Sr", "quadrupole_coupling_size_MHz": 15.5, "highest_NQR_line_MHz": 2.43}, "Sr4": {"Vzz_1e21_V_per_m2": 2.18, "asymmetry": 0.88, "isotope": "87Sr", "quadrupole_coupling_size_MHz": 16.1, "highest_NQR_line_MHz": 2.51}, "Al1": {"Vzz_1e21_V_per_m2": 2.32, "asymmetry": 0.69, "Vzz_axis": "along b", "isotope": "27Al", "quadrupole_coupling_size_MHz": 8.24, "highest_NQR_line_MHz": 2.3}, "Al2": {"Vzz_1e21_V_per_m2": 0.68, "asymmetry": 0.99, "isotope": "27Al", "quadrupole_coupling_size_MHz": 2.42, "highest_NQR_line_MHz": 0.639}, "Si1": {"Vzz_1e21_V_per_m2": 3.21, "asymmetry": 0.26}, "Si2": {"Vzz_1e21_V_per_m2": 2.71, "asymmetry": 0.68}, "Si3": {"Vzz_1e21_V_per_m2": 2.09, "asymmetry": 0.1}, "Si4": {"Vzz_1e21_V_per_m2": -2.56, "asymmetry": 0.07}, "Si5": {"Vzz_1e21_V_per_m2": 2.06, "asymmetry": 0.72}, "Si6": {"Vzz_1e21_V_per_m2": -3.04, "asymmetry": 0.65}}}, "structure": {"cell": {"a": 8.232, "b": 9.822, "c": 17.792, "beta": 103.37}, "sites": [["Sr", "4g", 0, 0.2082, 0], ["Sr", "4h", 0, 0.252, 0.5], ["Sr", "4i", 0.2532, 0, 0.8573], ["Sr", "8j", 0.1548, 0.2228, 0.2858], ["Al", "4i", 0.2751, 0, 0.5714], ["Al", "4i", 0.4323, 0, 0.2346], ["Si", "4i", 0.0821, 0, 0.656], ["Si", "4i", 0.1464, 0, 0.1415], ["Si", "4i", 0.1972, 0, 0.4302], ["Si", "4i", 0.3216, 0, 0.0472], ["Si", "4i", 0.4298, 0, 0.3701], ["Si", "8j", 0.1486, 0.3129, 0.8606]], "relaxed_in": "r²SCAN", "starting_structure": "a guess, made by putting other elements into a known structure and scaling its cell"}, "ground_state": {"method": "r²SCAN", "program": "dft", "energy_above_hull_meV_per_atom": 22, "magnetic_order": "none"}, "notes_on_the_results": {"notes": ["By Löwdin's projections, Al1's p orbital along the axis of Vzz holds 0.77 electrons, and the two across it 0.70 each on average; Al2's p orbital along the axis of Vzz holds 0.70 electrons, and the two across it 0.70 each on average. These counts move charge from anions to cations, so they compare only between sites with like neighbours, and to about 0.03 electron. In our tests an imbalance of under 0.2 electron followed the gradient poorly.", "At Sr1, Sr2, Sr3, Sr4, Si1, Si2, Si3, Si4, Si5 and Si6, a coarser mesh of k-points may change the gradient by up to a quarter, or by 0.04 × 10²¹ V/m² where it is small.", "Where the asymmetry is near 1, Vzz's sign and axis say little."]}, "run_times": {"this_property": ["r²SCAN single point with electric field gradients, 2 runs (28 atoms): 16 s (96 k-points) and 19 s (147 k-points) on 16 vCPUs (AMD EPYC).", "r²SCAN single point (28 atoms, 147 k-points): 18 s on 16 vCPUs (AMD EPYC).", "Together these used 14 vCPU-minutes."]}}